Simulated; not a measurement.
{"formula": "Nb2RuB2", "space_group": "P4/mnc", "property": "a calculation that gave no result", "of": {"calculation": "a search for hops corrected by DFT", "settings": {"ion": "B", "by": "interstitial", "directions": 1}}, "method": {"name": "a search for hops corrected by DFT, for the crystal as relaxed in r²SCAN", "program": "UPET 0.3.1, and the DFT code"}, "structure": {"cell": {"a": 5.899, "c": 6.811}, "sites": [["Nb", "8h", 0.1667, 0.313, 0], ["Ru", "4e", 0, 0, 0.2792], ["B", "8g", 0.1122, 0.6122, 0.25]], "relaxed_in": "r²SCAN", "starting_structure": "a calculated one from the Open Quantum Materials Database"}, "ground_state": {"method": "r²SCAN", "program": "dft", "energy_above_hull_meV_per_atom": 33, "magnetic_order": "none"}, "notes_on_the_results": {"notes": ["No barrier is given for interstitial B, since DFT didn't settle the saddle in 10 steps from the learned potential's structure. The search ran in the learned potential PET-MAD, in a supercell of 80 atoms that repeats every 10.8 Å, with the crystal's lattice held. The interstitial is neutral, since the crystal is a metal. As the potential relaxes it in this supercell, without DFT, the interstitial can rest in several forms. Form A is at (0.00, 0.00, 0.00), with 2 Ru at 2.00 Å and 4 Nb at 2.17 Å. Form B, which is 0.32 eV higher, is at (0.00, 0.00, 0.50), with 2 Ru at 1.97 Å and 4 Nb at 2.22 Å. Form C, which is 2.05 eV higher, is at (0.19, 0.31, 0.25), with 3 B at 1.70 to 1.76 Å, 2 Nb at 2.03 Å and 2 Ru at 2.13 Å. Form D, which is 2.15 eV higher, is at (0.23, 0.07, 0.25), with 1 B at 1.52 Å and 1 Ru at 1.83 Å. Form E, which is 2.21 eV higher, is at (0.43, 0.21, 0.00), with 2 B at 1.76 Å, 3 Nb at 2.00 to 2.29 Å and 2 Ru at 2.20 Å. Form F, which is 2.26 eV higher, is a pair of B atoms 1.52 Å apart that share one B site. Energies are counted from the interstitial's lowest form, and the potential's values, in the same supercell, are in brackets. Those values, all of the potential's other figures below and the lengths of the hops come from structures that the potential relaxed and DFT didn't. The interstitial's hops calculated in r²SCAN are one from form D to form E, in which 2 atoms move together, by 1.82 and 0.99 Å, with its saddle at 2.62 eV (3.00); one from form E to form F, in which 2 atoms move together, by 1.45 and 0.76 Å, at 2.62 eV (3.01); one from form D to form D, in which 2 atoms move together, by 0.99 and 0.99 Å, at 6.83 eV (2.28). DFT's steps broke off before they had settled the saddle at 6.83 eV, so that energy is only the last step's, and is no result. The potential's own energies, on structures that it relaxed and DFT didn't, give 3.00 eV in this supercell. Taken as they stand, DFT's give a path along c at 2.62 eV. That figure comes from a run that broke down, so it is no result. In the supercell the potential has 3.00 eV for the saddle that limits its own easiest path, and on the same structures, with no atom moved, a second potential, PET-OMat, has 2.81 eV."]}, "run_times": {"this_calculation": ["The learned potential PET-MAD, relaxations and nudged elastic bands for an interstitial's hops, then single points of the smaller cell in PET-OMat (81 atoms, at least 11 paths, minima and saddles relaxed again with 321 atoms): 1.7 h on 16 vCPUs (AMD EPYC).", "The learned potential PET-MAD, finite-difference Hessian to precondition DFT's steps, 4 runs (81 atoms): 99 s to 1.8 min each on 4 vCPUs (AMD EPYC), summing to 6.8 min.", "r²SCAN single point, 17 runs (81 atoms, 75 k-points): 35 s to 3.6 min each on 16 vCPUs (AMD EPYC), summing to 46 min.", "Together these used 40 vCPU-hours."]}}